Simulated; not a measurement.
{"formula": "ScZrGe", "space_group": "I4/mmm", "property": "relaxed structure and formation energy", "method": {"name": "r²SCAN", "program": "dft", "known_error": "On alloys and other crystals with few anions or none in our tests, it missed measured formation enthalpies by 0.05 eV per atom and volumes by 1.5% on average. Its competing phases and elements may have used any of our builds. Put on one zero, their energies agreed within 0.13 meV per atom in nine of ten, but about one magnetic run in fifty ended in another state."}, "notes": ["A learned potential took the relaxation's first steps, and DFT finished it. No distortion of lower symmetry was looked for, except any that an order of spins or orbitals brings, so the crystal may be unstable against one.", "The hull is built from a list of measured and predicted phases of these elements, in the same method. Most of those were relaxed by a learned potential and then loosely by DFT, which in a few left the potential's cell as it was.", "In our tests the cohesive energies of 22 transition metals missed by 0.4 eV per atom on average, and a compound carries its elements' errors in proportion.", "The states at the Fermi level are averaged over about 0.1 eV.", "The formation energy is relative to hcp Sc (ferromagnetic in r²SCAN, unlike the real metal; the moments lower that metal by about 40 meV per Sc atom), ω-Zr (lower in r²SCAN than its usual form) and diamond Ge.", "Our list of phases has no other structure of this formula, so none was compared."], "structure": {"cell": {"a": 3.982, "c": 15.112}, "sites": [["Sc", "4c", 0, 0.5, 0], ["Zr", "4e", 0, 0, 0.1809], ["Ge", "4e", 0, 0, 0.3657]], "relaxed_in": "r²SCAN", "before_relaxation": {"source": "a calculated one from the Alexandria database", "space_group": "I4/mmm", "cell": {"a": 3.979, "c": 15.207}, "sites": [["Sc", "4c", 0, 0.5, 0], ["Zr", "4e", 0, 0, 0.1809], ["Ge", "4e", 0, 0, 0.3652]]}}, "values": {"formation_energy_eV_per_atom": -0.729, "energy_above_hull_meV_per_atom": 85, "cohesive_energy_eV_per_atom": 5.26, "band_gap_eV": 0.0, "states_at_fermi_level_per_eV_per_atom": 0.9, "unenhanced_sommerfeld_coefficient_mJ_per_K2_per_mol_of_atoms": 2.11, "density_g_per_cm3": 5.79, "volume_Å3_per_atom": 19.96, "magnetic_order": "none", "dimensions_of_bonding": 3, "is_polar": false, "nearest_neighbours_Å": {"Zr–Ge": 2.79, "Sc–Sc": 2.82}, "neighbours": {"Sc": "4 Sc at 2.82 Å, 4 Ge at 2.84 Å and 4 Zr at 3.38 Å [distorted cuboctahedron]", "Zr": "5 Ge (1 at 2.79 and 4 at 2.90 Å), 4 Sc at 3.38 Å and 4 Zr at 3.51 Å", "Ge": "5 Zr (1 at 2.79 and 4 at 2.90 Å) and 4 Sc at 2.84 Å"}, "shortest_distances_of_other_pairs_Å": {"Ge–Ge": 3.98}, "lowest_mixture_of_other_formulas": [{"formula": "Sc5Ge3", "space_group": "P6_3/mcm", "share_of_atoms": 0.522, "formation_energy_eV_per_atom": -0.919, "structure_is_from": "the Materials Project"}, {"formula": "Zr2Ge", "space_group": "I4/mcm", "share_of_atoms": 0.413, "formation_energy_eV_per_atom": -0.806, "structure_is_by_analogy": true}, {"formula": "ScZr8", "space_group": "P6/mmm", "share_of_atoms": 0.065, "formation_energy_eV_per_atom": -0.02, "structure_is_by_analogy": true}], "energy_above_that_mixture_meV_per_atom": 85}, "notes_on_the_results": {"notes": ["No lower state came from starting with parallel or opposed spins."]}, "run_times": {"relaxation_and_ground_state": ["The learned potential PET-MAD, first guess at the structure, which DFT may not use (6 atoms): 16 s on 4 vCPUs (AMD EPYC).", "r²SCAN single point, 15 runs: from 8 s (6 atoms, 400 k-points, light settings) to 26 s (12 atoms, 196 k-points, spin-polarised, light settings) on 4 vCPUs (Intel Xeon), summing to 4.2 min.", "r²SCAN single point, 3 runs (12 atoms, spin-polarised, light settings): from 14 s (200 k-points) to 35 s (288 k-points) on 16 vCPUs (Intel Xeon), summing to 77 s.", "r²SCAN relaxation (6 atoms, 400 k-points, 5 steps): 12 s on 4 vCPUs (Intel Xeon).", "r²SCAN single point with band energies (6 atoms, 400 k-points, bands at 172 k-points): 23 s on 4 vCPUs (Intel Xeon).", "Together these used 41 vCPU-minutes."]}}